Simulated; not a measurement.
{"formula": "UNp2Pu3N6", "space_group": "C2/m", "property": "band gap", "method": {"name": "HSE06, without phonons or spin–orbit coupling", "program": "dft", "known_error": "In our tests HSE06 left no gap in two magnets that are measured to have one of about 1 eV or more."}, "notes": ["The calculation keeps the crystal's symmetry, so it could miss a gap that needs orbitals or charges to order, or atoms to pair.", "The remaining notes are on the crystal's structure and ground state.", "A partly filled 5f shell has several states in r²SCAN, and a calculation can end in one that is up to 0.1 eV per atom above the lowest, with another gap and another ranking of the magnetic orders. In our tests, r²SCAN's volumes for metals with moments on uranium, plutonium or americium ran from 6% too small to 15% too large. In our tests against measurement, r²SCAN bound U₂N₃ too strongly, by 0.12 to 0.15 eV per atom, though it had UN's formation energy right.", "r²SCAN can give a metal moments that are too large, or that the real one lacks, and can choose the wrong order."], "caution": "The crystal's structure or ground state is in some doubt; see the notes after the results.", "structure": {"cell": {"a": 6.041, "b": 10.46, "c": 6.095, "beta": 109.31}, "sites": [["U", "2a", 0, 0, 0], ["Np", "4g", 0, 0.3336, 0], ["Pu", "2d", 0, 0.5, 0.5], ["Pu", "4h", 0, 0.1685, 0.5], ["N", "4i", 0.2443, 0, 0.7652], ["N", "8j", 0.2378, 0.1611, 0.2306]], "relaxed_in": "r²SCAN", "starting_structure": "a calculated one from the Alexandria database"}, "values": {"band_gap_eV": 0.0}, "ground_state": {"method": "r²SCAN", "program": "dft", "energy_above_hull_meV_per_atom": 0, "band_gap_eV": 0.0, "band_gap_with_spin_orbit_eV": 0.0, "magnetic_order": "antiferromagnetic"}, "notes_on_the_results": {"notes": ["The remaining notes are on the crystal's structure and ground state.", "The ground state's moments on uranium, neptunium and plutonium are the spins alone, without the orbital moments that spin–orbit coupling brings. The real moments on uranium, neptunium and plutonium, and their order, may be quite different, and in many such metals they vanish.", "In its magnetic order, a distortion shifts atoms by up to 0.02 Å, which is averaged out in the structure that is given.", "DFT can miss strong correlation in the 5f bands of uranium, neptunium and plutonium, so the real states at the Fermi level may be quite different."]}, "run_times": {"this_property": ["HSE06 single point with band energies, unfinished (24 atoms, 42 k-points, bands at 10 k-points, spin-polarised): 5.0 h on 16 vCPUs (Intel Xeon).", "PBEsol+U single point, with its SCF unconverged (24 atoms, 9 k-points, spin-polarised): 89 s on 4 vCPUs (AMD EPYC).", "PBEsol+U single point, 3 runs (24 atoms, 9 k-points, spin-polarised): 51 s to 4.7 min each on 4 vCPUs (AMD EPYC), summing to 9.4 min.", "PBEsol+U search for the lowest filling of the orbitals (24 atoms, 9 k-points, spin-polarised, light settings): 18 min on 4 vCPUs (AMD EPYC).", "HSE06 single point with band energies (24 atoms, 42 k-points, bands at 10 k-points, spin-polarised): 63 min on 32 vCPUs (AMD EPYC).", "HSE06 single point with band energies, with its SCF unconverged, 4 runs (24 atoms, 42 k-points, bands at 10 k-points, spin-polarised): 2.9 to 4.8 min each on 32 vCPUs (AMD EPYC), summing to 15 min.", "Together these used 123 vCPU-hours."]}}